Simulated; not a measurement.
{"formula": "TiCu2Zn3", "space_group": "P6_3/mmc", "property": "plasma frequency and Fermi velocity", "method": {"name": "r²SCAN", "program": "The DFT code and BoltzTraP2 26.3.1", "known_error": "In our tests on 28 metals, its plasma frequencies missed the measured ones by 13% in the median and were mostly too high, most of all in the magnets Fe and FeSn, at 1.7 and 2.6 times the measured."}, "notes": ["BoltzTraP2 interpolated the bands from 1656 irreducible k-points. The sums over the Fermi surface are at 300 K, without spin–orbit coupling. The plasma frequency is Drude's, unscreened. All electrons are taken to have one mean free path λ, which isn't calculated. Correlations that make electrons heavier are left out."], "values": {"plasma_frequency_eV": 4.34, "rms_fermi_velocity_1e5_m_per_s": 4.78, "resistivity_times_mean_free_path_1e-16_ohm_m2": 14.1, "lowest_plasma_frequency_eV": 4.08, "highest_plasma_frequency_eV": 4.82, "resistivity_times_mean_free_path_along_best_axis_1e-16_ohm_m2": 11.6, "resistivity_times_mean_free_path_along_worst_axis_1e-16_ohm_m2": 15.9}, "structure": {"cell": {"a": 4.16, "c": 10.926}, "sites": [["Ti", "2b", 0, 0, 0.25], ["Cu", "4f", "1/3", "2/3", 0.1331], ["Zn", "2a", 0, 0, 0], ["Zn", "4f", "1/3", "2/3", 0.6124]], "relaxed_in": "r²SCAN", "starting_structure": "a calculated one from the Alexandria database"}, "ground_state": {"method": "r²SCAN", "program": "dft", "energy_above_hull_meV_per_atom": 65, "magnetic_order": "none"}, "notes_on_the_results": {"notes": ["The plasma frequency is 4.08 eV in the ab plane and 4.82 along c, with a root mean square of 4.34. On their own k-mesh, these sums have 0.43 states per eV and atom at the Fermi level.", "The resistivity times λ is 15.9 × 10⁻¹⁶ Ω m² in the ab plane and 11.6 along c, with a harmonic mean of 14.1."]}, "run_times": {"this_property": ["r²SCAN single point with band energies (12 atoms, 400 k-points, bands at 48 k-points): 20 s on 4 vCPUs (Intel Xeon).", "r²SCAN single point with band energies, 9 runs (12 atoms, 400 k-points): from 11 s (bands at 320 k-points) to 38 s (bands at 828 k-points) on 16 vCPUs, summing to 3.9 min.", "BoltzTraP2, band interpolation and Boltzmann transport, 5 runs (12 atoms, 10 bands): from 4 s (48 irreducible k-points) to 29 s (1,656 irreducible k-points) on 4 vCPUs (AMD EPYC), summing to 51 s.", "Together these used 67 vCPU-minutes."]}}